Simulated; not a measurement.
{"fragment": "SiH3N(CH3)2", "formula": "SiC2H9N", "covered_by": "CH3*, 6 in the cell, or 3.8 a nm²", "face": "PtSi(011)", "about": "Part of a network of reactions for the thermal atomic layer deposition of PtSi on itself. The slab was cut from the crystal at rev-vdW-DF2's lattice (a = 5.657, b = 3.626, c = 5.967 Å), and is 8.2 Å thick, with its lowest 50% of atoms held and Si outermost. In rev-vdW-DF2 it had the lowest surface energy of 37 endings of 9 low-index faces that aren't polar, each in its smallest cell, at chemical potentials midway between those of the film's equilibria with its two neighbouring solids. In rev-vdW-DF2's tests of this slab with Cl, CO and an adatom, a finer k-mesh than the energies' moved an energy of adsorption by up to 0.02 eV (1.4%), and more held layers by 0.11 eV (9.7%), where the percentages are of those energies' mean size.", "method": "Plane-wave PAW DFT in our DFT code. rev-vdW-DF2 made the structures and vibrations, from starts that learned potentials proposed, and r²SCAN+rVV10, optB88-vdW and RPBE are single points on those structures. optB88-vdW is close kin to rev-vdW-DF2, so their agreement shows little. RPBE has no dispersion, so it binds large fragments too weakly, to the slab and to each other. A star marks what is adsorbed. Energies are electronic, with no zero-point energy unless they say so. PET-MAD ran with D3 dispersion. The slab is Pt48Si48, with its lowest 48 atoms held, in a cell of 1.58 nm² by 27.5 Å, with a dipole correction. Its k-mesh is 2×2 shifted for structures and 2×2 shifted for energies, which are extrapolated from a Gaussian smearing of 0.2 eV. Each energy had a search for lower electronic states. rev-vdW-DF2's also tested for a magnet, and the other methods have spin only where it found one. In a bond or a structure the slab's atoms are marked (s) and the layer's (l), and z is from the slab's highest atom under the layer alone. Atoms count as bonded within 1.22 times the sum of their covalent radii plus 0.1 Å, and hollows of different stacking aren't told apart. Wavenumbers are with the slab held still, so by the reduced mass the stretch of a bond to one of its atoms is too low, by up to about half where that atom is much the lighter. The layer is held still too, so the stretch of a heavy atom's bond to one of its light atoms can be several times too low. The layer's copies are spectators, and whatever the equation names is added to them. Every structure has that same count, which stay whole on the slab but are arranged anew, and its energy is taken against the layer alone, as its own search arranged it, which needn't be the lowest way. What is added can squeeze the spectators into the rest of a small cell, which can cost more than on a wide face at this coverage. Only a metal atom that is added, bare or in a complex, may bond to spectators, and not if one of its ligands is their like. Any other bond to one counts as another species, and so as another step. Whether such a layer would form, or last at a process's temperature, isn't tested here.", "the_layer_alone_in_rev-vdW-DF2": {"copies_by_their_bonds": {"C to 1 Si": 6}}, "known_errors": ["Against 9 binding energies of H, O and small molecules on Ru, Rh and Ir, derived from measurements, the mean absolute error was 0.33 eV (29% of the mean size) in rev-vdW-DF2, 0.49 (43%) in r²SCAN+rVV10, 0.33 (29%) in optB88-vdW and 0.29 (25%) in RPBE. In rev-vdW-DF2, all of them were too strong. RPBE's error is mostly that of NH₃ and two alkanes, which it binds too weakly or not at all. In rev-vdW-DF2, 7 differences between them of over 0.2 eV (0.61 on average) were 25% off, and 100% had the right sign. So rev-vdW-DF2 missed our pass mark (0.2 eV and 25%, with differences under 50% off and 85% right in sign). Trends between faces are barely tested. No measured case had a halogen, a precursor or a large ligand, or was on Mo or a compound.", "That check is of clean faces. Among spectators only two values were checked, water's binding among O on Ru and CO's barrier to burning among O on Rh (with 0.44 of a layer, against the measured 0.5), and the mean absolute error was 0.18 eV (20% of the mean size) in rev-vdW-DF2, 0.33 (37%) in r²SCAN+rVV10, 0.18 (21%) in optB88-vdW and 0.27 (30%) in RPBE. These are too few for a pass.", "A lower arrangement may exist. A fragment that is no step's reactant has seldom had such a start.", "Of 161 random states and tops on covered faces, a search twice as long from another seed found one lower by over 0.1 eV for 29 (18%), by 1.12 eV at most, and only a higher one for 25. It found one for 1 of the 2 that had none.", "In 14 random cases with no spin in the narrower cells, VASP's r²SCAN+rVV10 gave the saddles' heights over their two ends within 0.008 eV of this program's on average (1.0% of their mean size), and 0.04 eV at worst."], "search": "The learned potential PET-MAD relaxed 56 starts, and then 32 changes to the lowest. The starts brought the free molecule down onto the layer or into a hole in it, or took its poses from the clean face, so a lower form may lie behind a barrier. Another learned potential relaxed the lowest again. DFT relaxed 4 of the proposed structures.", "reaction": "SiH3N(CH3)2(g) → SiH3N(CH3)2*", "its_energy_eV": {"covered": {"rev-vdW-DF2": -1.04, "r²SCAN+rVV10": -1.24, "optB88-vdW": -1.1, "RPBE": 0.33, "range": "1.57 eV, 169% of their mean size (0.20 eV without RPBE)", "signs": "differ, but only by RPBE's"}, "clean": {"rev-vdW-DF2": -1.39, "r²SCAN+rVV10": -1.63, "optB88-vdW": -1.43, "RPBE": -0.31}}, "rise_from_the_clean_face_eV": {"rev-vdW-DF2": 0.35, "r²SCAN+rVV10": 0.39, "optB88-vdW": 0.33, "RPBE": 0.64, "range": "0.31 eV, 73% of their mean size (0.06 eV without RPBE)", "signs": "agree"}, "in_rev-vdW-DF2": {"bonded": "N to 1 Si", "bonded_on_the_clean_face": "N to 1 Si", "bonds_to_the_slab_Å": {"N5–Si(s)": [2.0]}, "own_bonds_Å": {"C1–N5": 1.5, "N5–C6": 1.5, "N5–Si10": 1.85, "Si10–H11": 1.5, "Si10–H12": 1.48, "Si10–H13": 1.48}, "bader_charge_e": -0.04, "bader_charges_e": {"C1": 0.24, "N5": -1.51, "C6": 0.26, "Si10": 2.69}, "work_function_eV": {"the_layer_alone": 4.23, "with_it": 3.57}, "wavenumbers_cm-1": "64 87 90 152 210 214 231 258 286 294 347 436 589 641 669 855 861 891 905 983 1076 1094 1154 1201 1383 1409 1412 1428 1437 1447 2122 2219 2256 2907 2934 2981 3010 3028 3061", "to_the_nearest_spectators_Å": ["H13–H(l) 2.18", "H4–H(l) 2.58", "H12–H(l) 2.67"], "structure_Å": "C1 0.00 0.00 2.33; H2 1.04 0.26 2.08; H3 -0.14 0.06 3.42; H4 -0.67 0.70 1.81; N5 -0.28 -1.40 1.87; C6 0.69 -2.32 2.54; H7 0.56 -3.34 2.16; H8 1.71 -1.99 2.31; H9 0.53 -2.30 3.63; Si10 -2.02 -1.74 2.41; H11 -1.92 -1.54 3.89; H12 -2.86 -0.70 1.78; H13 -2.40 -3.13 2.10; Si(s) -0.08 -1.63 -0.10; H(l) -1.11 -4.83 2.51; H(l) -0.93 3.27 1.89; H(l) -5.05 0.69 2.41"}, "run_times": ["a search for a fragment's layers with the learned potential PET-MAD (176 atoms): 6,573 s on 16 vCPUs (AMD EPYC).", "anneals by molecular dynamics, and relaxations with a learned potential, and not DFT (120 atoms): 118 s on one shared H100.", "relaxations with a learned potential, and not DFT, 2 runs (120 to 133 atoms): 1 s each on one shared H100.", "rev-vdW-DF2 relaxation of a slab in our DFT code, 8 runs (120 to 133 atoms): 216 to 870 s each on 16 vCPUs (AMD EPYC, Intel Xeon).", "rev-vdW-DF2 single point on a slab in our DFT code, with a search for lower electronic states, 4 runs (120 to 133 atoms): 54 to 1,012 s each on 16 vCPUs (AMD EPYC, Intel Xeon).", "a search for a fragment's poses with the learned potential PET-MAD (109 atoms): 1,189 s on 16 vCPUs (Intel Xeon).", "a search for a fragment's poses among spectators with the learned potential PET-MAD (133 atoms): 435 s on 16 vCPUs (AMD EPYC).", "r²SCAN+rVV10 single point on a slab in our DFT code, with a search for lower electronic states, 2 runs (120 to 133 atoms): 208 to 229 s each on 16 vCPUs (AMD EPYC).", "optB88-vdW single point on a slab in our DFT code, with a search for lower electronic states, 2 runs (120 to 133 atoms): 77 to 212 s each on 16 vCPUs (Intel Xeon).", "RPBE single point on a slab in our DFT code, with a search for lower electronic states, 2 runs (120 to 133 atoms): 38 to 62 s each on 16 vCPUs (AMD EPYC, Intel Xeon).", "rev-vdW-DF2 force constants of an adsorbate by finite differences in our DFT code, 3 runs (133 atoms): 688 to 1,439 s each on 16 vCPUs (AMD EPYC, Intel Xeon)."]}